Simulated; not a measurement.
{"material": "amorphous SiO₂/largely crystalline HfO₂ with an oxide layer of 75% Zr and 25% Mg", "family": "dipole layers between amorphous silica and largely crystalline hafnia", "design": {"dopant": "Mg", "codopant": "Zr", "share": 75}, "added_cations_1e14_per_cm2": {"Mg": 1.81, "Zr": 5.44}, "method": "Learned potentials made this structure. NEP89 quenched the two films, and PET-MAD relaxed them, and then, with every mass set to 25 u, melted the middle of the stack at 5000 K, held it at 3200 K for 4.5 ps, cooled it to 1400 K in 9 ps and then to 100 K, and relaxed it. r²SCAN at 500 eV (PAW, Γ point, dipole correction) then relaxed it for up to 12 steps, towards 0.12 eV/Å. Atoms tagged 0 stayed where the potentials put them, and those tagged 2 moved as one body. The undoped stacks' and crystalline oxides' values were calculated beforehand in the DFT code, with the same PAW files. A threshold shift is the vacuum step of a blank, which is the same stack with a layer of HfO₂, less this stack's.", "check_against_measurements": "This method missed its check: for six elements, differences between mean shifts were 0.32 V off, where 0.25 was allowed and predicting no change gives 0.44. That supports a large change's direction, and not its size. The other quantities are unchecked. No measured shift was compared for Zr.", "limits": "There is no silicon channel, gate metal or fixed charge, and the layer was put at the interface by hand. The potentials have no explicit long-range electrostatics. PET-MAD's energies favour large dipoles more than r²SCAN's do, so it probably exaggerates differences between layers. The slab's free faces can set its gap. The melt's height is fixed by an assumed volume for each oxide, which the added thickness mostly repeats.", "note": "This is one small glass. Its step scatters from glass to glass by 0.6 to 1.2 V, depending on the layer, so only the mean of many is a prediction. A state's shares are as the DFT code divides it among the atoms, and another division would give other shares.", "zero_of_the_shifts": "The blank only adds HfO₂ to HfO₂, which should shift nothing, yet its vacuum step lies 0.26 ± 0.05 V from that of the stack with no layer, for an unknown cause. So the zero of these shifts is unsure by about that much, and those from the blank were mostly more negative than the measured ones. This layer's mean shift is negative from the blank and positive from the stack with no layer, so the calculation doesn't show which way it moves a threshold.", "threshold_shift_of_all_cells_V": {"mean": -0.092, "standard_error": 0.061, "cells": 128, "mean_from_the_stack_with_no_layer": 0.173}, "r2SCAN": {"vacuum_step_hafnia_less_silica_eV": -1.639, "slab_gap_eV": 4.129, "highest_filled_state_shares": {"Si": 0.0, "O": 0.96, "Hf": 0.04, "Zr": 0.0, "Mg": 0.0}, "lowest_empty_state_shares": {"Si": 0.0, "O": 0.38, "Hf": 0.43, "Zr": 0.18, "Mg": 0.0}, "threshold_shift_V": -0.227, "largest_force_left_eV_per_angstrom": 0.07, "dopants": {"Mg": {"effective_coordination_number": 4.77, "oxygen_bond_angstrom": 2.064, "share_of_its_oxygens_on_Si": 0.38, "share_of_its_oxygens_on_Hf": 0.62}, "Zr": {"effective_coordination_number": 5.2, "oxygen_bond_angstrom": 2.082, "share_of_its_oxygens_on_Si": 0.22, "share_of_its_oxygens_on_Hf": 0.74}}, "Si_O_Si_bridges": 44, "oxygens_on_one_Si": 8, "O_O_bonds": 0}, "structure_from_the_learned_potentials": {"cell_angstrom": [10.5, 10.5, 29.0], "elements": "Si O O O O Si O Si O O O O O O O O Si O O O O Si Si O Si Si Si Si O O O O O O O O O Si O O O Si Si O O O Si O Si Si Si Si O O Si O O O O O O O Si Si O O Si Si O Si O O O O O O O Hf O O O O O O Hf Hf Hf Hf Hf Hf Hf O O Hf Hf Hf Hf Hf Hf Hf Hf Hf Hf O O O O O Hf O O O Hf O O Hf O O O O O O O O O O O O O Hf O O Hf O O O O O Hf O O O O O Zr Zr O Zr O O O Zr O O O O Zr O O O Mg O Mg O Zr O", "tags": "0000011001100101111111111000100010000001101111100111010010010100111111102211121211121211122221211111122122122111212211122212221222112222111221121111111111111111111111", "positions_angstrom": [[9.438, 1.567, 7.34], [3.667, 6.087, 7.499], [10.252, 8.343, 5.719], [7.912, 2.169, 7.492], [0.241, 3.894, 8.621], [0.657, 8.903, 11.506], [2.883, 2.043, 13.069], [0.986, 3.529, 7.247], [6.335, 0.138, 7.254], [8.842, 4.324, 10.602], [4.452, 10.393, 10.668], [3.45, 8.221, 9.022], [4.907, 9.695, 5.362], [1.204, 1.953, 10.977], [9.073, 8.654, 8.218], [8.422, 1.075, 13.33], [1.494, 4.828, 12.059], [6.693, 1.046, 11.554], [0.727, 5.34, 10.744], [3.233, 5.883, 19.753], [4.094, 9.593, 13.217], [6.272, 7.053, 10.739], [7.103, 1.885, 12.887], [2.326, 8.843, 11.47], [10.062, 4.921, 9.697], [6.342, 1.71, 7.609], [2.511, 9.424, 8.432], [1.383, 8.343, 5.922], [0.09, 8.486, 12.946], [2.467, 2.821, 7.37], [5.47, 8.047, 7.302], [5.261, 2.635, 6.793], [7.494, 3.448, 12.636], [9.355, 0.16, 6.559], [1.267, 4.969, 6.573], [10.402, 2.577, 6.484], [9.43, 6.233, 8.959], [3.481, 10.419, 5.774], [10.253, 1.352, 8.733], [1.843, 10.459, 9.412], [5.469, 6.529, 9.418], [2.72, 5.62, 6.252], [3.86, 3.254, 12.35], [9.108, 5.672, 12.924], [5.857, 1.691, 9.145], [5.122, 7.967, 11.527], [1.273, 2.09, 12.603], [7.583, 8.795, 5.974], [6.082, 9.27, 6.439], [5.401, 1.225, 10.605], [3.956, 9.177, 11.66], [9.113, 7.707, 9.514], [2.229, 6.995, 5.489], [10.446, 10.317, 11.072], [9.071, 9.065, 6.63], [2.196, 9.582, 5.204], [4.418, 1.73, 16.197], [1.453, 8.596, 7.528], [3.56, 4.339, 5.586], [7.66, 7.83, 10.281], [3.37, 10.364, 7.414], [10.447, 7.956, 10.398], [4.518, 7.212, 8.311], [3.714, 2.834, 6.273], [5.932, 1.786, 14.027], [6.785, 5.788, 11.616], [9.614, 1.024, 14.387], [8.079, 4.822, 11.983], [0.728, 3.59, 12.834], [0.611, 0.812, 9.993], [4.646, 2.509, 11.194], [3.457, 1.497, 5.343], [0.267, 9.84, 21.77], [3.771, 2.066, 21.978], [1.712, 7.706, 15.201], [9.642, 2.314, 15.373], [2.173, 4.66, 17.884], [7.27, 0.593, 23.359], [7.011, 1.464, 16.772], [7.266, 9.839, 21.772], [1.711, 5.951, 13.18], [2.087, 0.601, 15.849], [9.531, 0.68, 18.88], [5.518, 7.0, 23.79], [7.156, 7.896, 19.161], [3.769, 0.592, 23.357], [8.141, 8.665, 16.006], [5.504, 0.233, 17.264], [2.238, 9.111, 16.513], [2.018, 8.431, 22.254], [9.019, 3.184, 22.274], [9.017, 4.558, 23.743], [2.019, 1.743, 23.794], [7.424, 4.107, 19.588], [5.518, 8.43, 22.254], [0.204, 9.433, 19.478], [9.326, 5.512, 16.853], [3.966, 4.114, 19.0], [5.949, 6.278, 16.386], [3.685, 0.586, 19.86], [0.303, 2.086, 19.627], [7.268, 5.85, 23.369], [3.768, 5.85, 23.368], [5.486, 8.466, 20.181], [9.018, 6.999, 23.789], [5.517, 9.804, 23.721], [7.11, 9.388, 17.619], [2.016, 4.558, 23.743], [5.519, 3.182, 22.275], [4.293, 6.452, 15.283], [5.583, 3.44, 20.068], [1.574, 0.562, 19.894], [0.268, 5.849, 23.367], [1.813, 8.184, 20.098], [3.766, 4.59, 21.789], [0.269, 0.593, 23.357], [3.063, 3.838, 15.557], [5.479, 0.75, 19.169], [4.328, 9.564, 15.911], [0.267, 4.591, 21.788], [5.518, 4.558, 23.743], [7.269, 4.592, 21.788], [10.279, 5.92, 18.502], [0.268, 2.068, 21.979], [9.021, 9.803, 23.722], [2.017, 6.999, 23.788], [1.787, 3.518, 20.166], [3.768, 7.314, 21.972], [0.267, 7.313, 21.971], [9.018, 8.429, 22.254], [7.338, 5.967, 19.544], [9.136, 3.2, 20.191], [2.02, 3.182, 22.274], [9.019, 1.742, 23.796], [7.268, 7.313, 21.971], [7.27, 2.068, 21.98], [0.574, 9.163, 17.609], [8.39, 3.802, 17.713], [1.268, 5.425, 19.648], [5.521, 1.742, 23.796], [2.019, 9.805, 23.722], [3.499, 9.741, 18.405], [9.002, 8.456, 20.004], [3.764, 9.838, 21.769], [2.345, 2.386, 16.724], [8.894, 1.816, 17.133], [0.492, 2.521, 17.717], [2.427, 5.838, 16.03], [5.026, 4.559, 17.419], [5.379, 7.228, 18.076], [7.842, 6.955, 17.295], [0.029, 6.768, 13.914], [0.506, 1.011, 13.525], [0.432, 5.276, 15.684], [6.827, 4.706, 15.535], [2.92, 4.283, 11.557], [3.769, 7.758, 19.207], [2.75, 7.308, 17.483], [9.242, 10.328, 15.468], [4.693, 4.014, 13.465], [3.851, 0.583, 14.509], [6.579, 7.925, 15.111], [4.742, 8.232, 14.453], [9.401, 7.229, 15.529], [5.288, 3.402, 15.252], [3.317, 2.207, 18.582]]}, "structure_after_r2SCAN": {"cell_angstrom": [10.5, 10.5, 29.0], "elements": "Si O O O O Si O Si O O O O O O O O Si O O O O Si Si O Si Si Si Si O O O O O O O O O Si O O O Si Si O O O Si O Si Si Si Si O O Si O O O O O O O Si Si O O Si Si O Si O O O O O O O Hf O O O O O O Hf Hf Hf Hf Hf Hf Hf O O Hf Hf Hf Hf Hf Hf Hf Hf Hf Hf O O O O O Hf O O O Hf O O Hf O O O O O O O O O O O O O Hf O O Hf O O O O O Hf O O O O O Zr Zr O Zr O O O Zr O O O O Zr O O O Mg O Mg O Zr O", "tags": "0000011001100101111111111000100010000001101111100111010010010100111111102211121211121211122221211111122122122111212211122212221222112222111221121111111111111111111111", "positions_angstrom": [[9.438, 1.567, 7.34], [3.667, 6.087, 7.499], [10.252, 8.343, 5.719], [7.912, 2.169, 7.492], [0.241, 3.894, 8.621], [0.673, 8.97, 11.497], [2.921, 2.196, 13.05], [0.986, 3.529, 7.247], [6.335, 0.138, 7.254], [8.883, 4.348, 10.633], [4.46, 10.473, 10.661], [3.45, 8.221, 9.022], [4.907, 9.695, 5.362], [1.258, 2.005, 10.949], [9.073, 8.654, 8.218], [8.418, 1.152, 13.365], [1.542, 4.958, 12.017], [6.687, 1.115, 11.593], [0.771, 5.402, 10.686], [3.295, 6.215, 19.71], [4.12, 9.75, 13.197], [6.276, 7.097, 10.741], [7.101, 1.965, 12.914], [2.346, 8.916, 11.478], [10.082, 4.936, 9.692], [6.342, 1.71, 7.609], [2.511, 9.424, 8.432], [1.383, 8.343, 5.922], [0.095, 8.6, 12.942], [2.467, 2.821, 7.37], [5.47, 8.047, 7.302], [5.261, 2.635, 6.793], [7.516, 3.521, 12.668], [9.355, 0.16, 6.559], [1.267, 4.969, 6.573], [10.402, 2.577, 6.484], [9.43, 6.233, 8.959], [3.481, 10.419, 5.774], [10.253, 1.352, 8.733], [1.854, 10.476, 9.404], [5.47, 6.551, 9.432], [2.72, 5.62, 6.252], [3.916, 3.389, 12.329], [9.122, 5.753, 12.905], [5.889, 1.717, 9.152], [5.144, 8.049, 11.516], [1.318, 2.21, 12.566], [7.583, 8.795, 5.974], [6.082, 9.27, 6.439], [5.416, 1.297, 10.614], [3.976, 9.26, 11.662], [9.126, 7.716, 9.515], [2.229, 6.995, 5.489], [10.462, 10.383, 11.067], [9.071, 9.065, 6.63], [2.196, 9.582, 5.204], [4.438, 1.99, 16.218], [1.453, 8.596, 7.528], [3.56, 4.339, 5.586], [7.674, 7.852, 10.284], [3.37, 10.364, 7.414], [10.452, 8.004, 10.405], [4.518, 7.212, 8.311], [3.714, 2.834, 6.273], [5.92, 1.898, 14.049], [6.794, 5.829, 11.615], [9.647, 1.222, 14.382], [8.096, 4.881, 11.984], [0.782, 3.712, 12.779], [0.641, 0.856, 9.982], [4.68, 2.607, 11.18], [3.457, 1.497, 5.343], [0.261, 10.209, 21.746], [3.765, 2.435, 21.954], [1.734, 7.948, 15.172], [9.638, 2.57, 15.288], [2.208, 5.007, 17.853], [7.264, 0.963, 23.334], [7.031, 1.757, 16.74], [7.26, 10.208, 21.747], [1.71, 6.103, 13.124], [2.101, 0.881, 15.811], [9.562, 1.013, 18.846], [5.512, 7.369, 23.765], [7.18, 8.188, 19.157], [3.763, 0.961, 23.333], [8.189, 8.914, 16.006], [5.535, 0.51, 17.262], [2.232, 9.377, 16.461], [2.012, 8.8, 22.23], [9.013, 3.553, 22.25], [9.01, 4.927, 23.719], [2.013, 2.113, 23.77], [7.417, 4.39, 19.548], [5.512, 8.799, 22.23], [0.214, 9.778, 19.449], [9.338, 5.766, 16.823], [3.982, 4.436, 18.97], [6.003, 6.538, 16.393], [3.679, 0.942, 19.837], [0.318, 2.449, 19.585], [7.261, 6.219, 23.344], [3.762, 6.22, 23.344], [5.507, 8.793, 20.153], [9.011, 7.368, 23.765], [5.511, 10.174, 23.697], [7.141, 9.666, 17.612], [2.01, 4.927, 23.719], [5.513, 3.551, 22.251], [4.344, 6.7, 15.309], [5.568, 3.773, 20.072], [1.57, 0.906, 19.872], [0.262, 6.219, 23.343], [1.804, 8.482, 20.067], [3.76, 4.959, 21.765], [0.263, 0.963, 23.333], [3.134, 4.116, 15.551], [5.475, 1.094, 19.135], [4.333, 9.828, 15.908], [0.261, 4.961, 21.764], [5.512, 4.928, 23.718], [7.262, 4.961, 21.764], [10.3, 6.202, 18.452], [0.262, 2.438, 21.954], [9.015, 10.172, 23.698], [2.011, 7.369, 23.763], [1.784, 3.898, 20.13], [3.762, 7.683, 21.948], [0.261, 7.682, 21.946], [9.012, 8.798, 22.23], [7.384, 6.245, 19.496], [9.139, 3.527, 20.173], [2.014, 3.552, 22.25], [9.013, 2.111, 23.772], [7.262, 7.682, 21.947], [7.264, 2.437, 21.956], [0.584, 9.434, 17.593], [8.416, 4.064, 17.689], [1.313, 5.822, 19.598], [5.515, 2.112, 23.772], [2.013, 10.174, 23.698], [3.506, 10.071, 18.404], [9.009, 8.799, 19.982], [3.757, 10.208, 21.745], [2.375, 2.656, 16.674], [8.931, 2.097, 17.077], [0.517, 2.836, 17.67], [2.458, 6.116, 16.022], [5.12, 4.813, 17.428], [5.407, 7.513, 18.062], [7.892, 7.248, 17.296], [0.015, 6.875, 13.883], [0.52, 1.166, 13.501], [0.46, 5.522, 15.67], [6.869, 4.964, 15.522], [2.985, 4.43, 11.544], [3.797, 8.095, 19.173], [2.778, 7.623, 17.462], [9.32, 10.587, 15.533], [4.764, 4.141, 13.444], [3.936, 0.807, 14.466], [6.614, 8.216, 15.126], [4.77, 8.472, 14.495], [9.377, 7.433, 15.462], [5.357, 3.62, 15.26], [3.297, 2.544, 18.564]]}, "run_times": ["melt and quench of 2 cells with the learned potential PET-MAD, 64 runs (166 atoms): 2,265 to 5,915 s each on 4 vCPUs (AMD EPYC, Intel Xeon).", "r²SCAN relaxation, 128 runs (166 atoms): 116 to 1,186 s each on 16 vCPUs (AMD EPYC, Intel Xeon).", "HSE06 single point, 4 runs (166 atoms): 663 to 795 s each on 16 vCPUs (AMD EPYC, Intel Xeon)."]}